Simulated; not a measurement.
{"formula": "GaAlP2", "space_group": "P-4m2", "property": "point defect", "of": {"defect": "interstitial H"}, "method": {"name": "r²SCAN supercell at one k-point, searched from several starting structures in PBEsol, corrected for its size, and set against HSE06's band edges", "program": "VASP 6.6.1, with our DFT code for the band edges and the permittivity, and pydefect 0.10.1 for the correction", "known_error": "Hydrogen's levels were 0.07 eV from measured ones on average in eight semiconductors; formation energies were 0.5 eV off for Schottky and Frenkel pairs, nearly all in halides, and a like calculation of neutral oxygen vacancies was 0.8 eV off."}, "notes": ["Charges from +1 to −1 were calculated, in a supercell of 48 atoms whose images lie 10.2 Å apart. There, at one mean-value k-point, away from Γ, VASP relaxed ten defect structures with PBEsol, and then, with r²SCAN, the best at each charge that the defect held. A relaxation stops, often at its first step in the second functional, once it is predicted to gain under 4 meV more in the first or 8 meV in the second, and that gain is counted. One that runs out of steps may have up to 50 meV left. The size correction (after Kumagai and Oba) uses a static permittivity of 10.4 to 10.5 by axis.", "H₂ is taken as no richer than at 1000 K and 1 bar, and all else is at 0 K.", "Only its likeliest places were calculated, so a lower one may have been missed. Only the nearest neighbours are listed, so longer bonds may be left out.", "The remaining notes are on the crystal's structure and ground state.", "The gap in r²SCAN is typically 20 to 30% too narrow, by our tests."], "caution": "Some of these results are doubtful; see the notes after them.", "values": {"host_band_gap_eV": 2.29, "stable_charges": [1, -1], "transition_levels": [{"charges": "+1/-1", "above_valence_band_eV": 1.2, "below_conduction_band_eV": 1.09}], "formation_energy_with_fermi_level_at_valence_band_top_eV": {"+1": 1.06, "-1": 3.45}, "formation_energy_with_fermi_level_in_mid_gap_eV": 2.2, "growth_for_these_energies": {"favours_the_defect": "most", "chemical_potentials_from_elements_at_0_K_eV": {"H": -0.71}, "in_equilibrium_with": ["H₂ gas at 1000 K and 1 bar"]}}, "structure": {"cell": {"a": 3.867, "c": 5.464}, "sites": [["Ga", "1a", 0, 0, 0], ["Al", "1c", 0.5, 0.5, 0.5], ["P", "2g", 0, 0.5, 0.2501]], "relaxed_in": "r²SCAN", "starting_structure": "a calculated one from the Materials Project"}, "ground_state": {"method": "r²SCAN", "program": "our DFT code", "energy_above_hull_meV_per_atom": 4, "magnetic_order": "none"}, "notes_on_the_results": {"notes": ["Aligned by the mean electrostatic potential, HSE06's valence-band top lies 0.29 eV below r²SCAN's, and its conduction-band bottom 0.11 eV above r²SCAN's, whose gap is 1.89 eV with the supercell's settings. Unless it is said below, a deep level stays put while those edges move, so its depth changes by that edge's shift.", "The level (+1/−1) takes more than one electron at once (negative U), and there the charge 0 lies 0.61 eV higher with its electron self-trapped (and its self-interaction taken out).", "At a charge of +1, it has 1 P at 1.40 Å. At a charge of −1, it has 2 Al at 1.81 to 1.87 Å.", "These further numbers aren't settled. The distortion that traps the electron costs 0.55 eV, so that its light would peak at 1.26 eV.", "With the Fermi level at the valence-band top, the formation energy is 2.87 eV at a charge of 0. By these runs that charge is never stable.", "Another form of this crystal is 1 meV per atom lower, so this one may be unstable to a distortion that this supercell can't hold."]}, "run_times": {"this_property": ["Our DFT code, r²SCAN single point (4 atoms, 108 k-points): 3 s on 4 vCPUs (AMD EPYC 9R45).", "Our DFT code, HSE06 single point with band energies (4 atoms, 108 k-points, bands at 1 k-point): 12 s on 16 vCPUs (Intel Xeon).", "Our DFT code, r²SCAN single point with band energies (4 atoms, 216 k-points, bands at 4 k-points): 5 s on 4 vCPUs (Intel Xeon 6975P-C).", "Our DFT code, r²SCAN DFPT Γ-point phonons, permittivity and Born charges with their ground state (4 atoms, 245 k-points, 700-point k-mesh for the density and further k-points of its own for the field's response): 22 s on 4 vCPUs (Intel Xeon 6975P-C).", "pydefect, finite-size charge corrections, 13 runs: 2 to 3 s each on 4 vCPUs (Intel Xeon), summing to 29 s.", "Its runs, timed or not, include those on the perfect crystal, and any on an element, but not those behind its hull of competing phases."]}}